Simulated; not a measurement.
{"formula": "BaPdSn2Si", "space_group": "I4mm", "property": "optical response and colour of a metal", "method": {"name": "r²SCAN", "program": "dft", "known_error": "In our tests on 21 metals, its reflectance near 633 nm missed the measured one by 4 percentage points in the median, but by 19 to 28 in copper, TiN and AuAl₂, and in an earlier test by 38 in VN."}, "notes": ["The spectrum is that of independent particles, without local fields or spin–orbit coupling. The free electrons' damping isn't calculated, but taken as 0.1 eV. The transitions between bands are smeared by 0.1 eV, and their lifetimes, which would smooth peaks and dips, are left out.", "A reflectance is a flat surface's at normal incidence, and the colour is that of its mirror reflection in daylight. They and ε are means over polarisations. The film is free-standing and has that mean ε, and the sunlight is AM1.5G. The sphere is far smaller than the wavelength, and a value for a range is a mean over photon energy.", "The lowest plasmon is taken as the first energy at which ε₁ rises through zero with an ε₂ under 2, or under 5 if that zero is sharp. The strongest peak of energy loss can lie far higher. Over 8 eV ε₁ often grazes zero, so the plasmon can be many eV wide, and another zero could have counted. Its energy hasn't been tested against measurement."], "values": {"unscreened_plasma_energy_of_free_electrons_eV": 4.44, "least_unscreened_plasma_energy_over_polarisations_eV": 3.89, "polarisation_of_plasmon_and_onset": "across c", "lowest_plasmon_eV": 12.21, "interband_onset_eV": null, "reflectance_percent": {"450 nm": 56, "550 nm": 55, "633 nm": 51, "650 nm": 51}, "permittivity_at_633_nm": {"ε1": 5.7, "ε2": 20}, "interband_ε2": {"0.5 eV": 63, "0.75 eV": 41, "1 eV": 31, "1.25 eV": 14, "1.5 eV": 13, "2 eV": 20, "3 eV": 15, "5 eV": 5.4}, "colour_CIELAB": {"L*": 79, "a*": -3, "b*": -2, "C*": 3}, "sunlight_absorbed_by_an_opaque_piece_percent": 42, "daylight_through_a_10_nm_film_percent": 20, "width_of_hyperbolic_range_eV": 0.0, "absorption_of_a_small_sphere_in_water_um2_per_um3": {"400 to 700 nm": 13, "700 to 1350 nm": 6.6}, "mean_interband_ε2_from_800_to_2500_nm": 30}, "structure": {"cell": {"a": 4.753, "c": 10.87}, "sites": [["Ba", "2a", 0, 0, 0], ["Pd", "2a", 0, 0, 0.368], ["Sn", "4b", 0, 0.5, 0.2441], ["Si", "2a", 0, 0, 0.5899]], "relaxed_in": "r²SCAN", "starting_structure": "a calculated one from the Open Quantum Materials Database"}, "ground_state": {"method": "r²SCAN", "program": "dft", "energy_above_hull_meV_per_atom": 45, "magnetic_order": "none"}, "notes_on_the_results": {"notes": ["The free electrons' plasma energy is 4.44 eV (4.7 across c and 3.9 along c). The plasmon is given for light polarised across c, where the crystal conducts best. That polarisation's ε₁ first rises through zero at 1.62 eV, but with an ε₂ of 17 that is too damped to count as a plasmon. The lowest zero that is sharp, or has little loss, is the plasmon at 12.21 eV.", "Up to 8 eV, the mean ε₂ of the transitions between bands has a local peak of 22 at 2.2 eV. For light polarised across c, the ε₂ of the transitions between bands is already over 1 at 0.3 eV, the lowest energy that is looked at, so no onset is given. A clear window, in which it stays under 1 just above the plasmon, is looked for only where the plasmon lies under 5 eV.", "At 633 nm, depending on the polarisation, it reflects 52% across c and 49% along c, a contrast of 3 points.", "The absorption of a small sphere of it in water has no strong, clear peak between 0.5 and 5 eV, but rises to 97 μm² per μm³ by 5 eV. The sphere's plasmon needs ε₁ near −3.5 and a small ε₂.", "From 2.20 eV to 2.95 eV, ε₁ is negative for one polarisation and positive for another, and that is the widest of several such stretches. But to count as hyperbolic it has to be larger in size than ε₂ in both, and no such range is 0.05 eV wide. Within that stretch it comes nearest at 2.42 eV, where ε is −5.3 + 21i across c and 4.8 + 20i along c."]}, "run_times": {"this_property": ["r²SCAN single point with independent-particle optics (5 atoms, 512 k-points, 76 bands, k·p interpolation between the k-points): 69 s on 4 vCPUs (AMD EPYC)."]}}